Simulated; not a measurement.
{"formula": "IrSi2", "space_group": "Fm-3m", "property": "optical response and colour of a metal", "method": {"name": "r²SCAN", "program": "dft", "known_error": "In our tests on 21 metals, its reflectance near 633 nm missed the measured one by 4 percentage points in the median, but by 19 to 28 in copper, TiN and AuAl₂, and in an earlier test by 38 in VN."}, "notes": ["The spectrum is that of independent particles, without local fields or spin–orbit coupling. The free electrons' damping isn't calculated, but taken as 0.1 eV. The transitions between bands are smeared by 0.1 eV, and their lifetimes, which would smooth peaks and dips, are left out.", "A reflectance is a flat surface's at normal incidence, and the colour is that of its mirror reflection in daylight. They and ε are means over polarisations. The film is free-standing and has that mean ε, and the sunlight is AM1.5G. The sphere is far smaller than the wavelength, and a value for a range is a mean over photon energy.", "The lowest plasmon is taken as the first energy at which ε₁ rises through zero with an ε₂ under 2, or under 5 if that zero is sharp. The strongest peak of energy loss can lie far higher. Over 8 eV ε₁ often grazes zero, so the plasmon can be many eV wide, and another zero could have counted. Its energy hasn't been tested against measurement."], "values": {"unscreened_plasma_energy_of_free_electrons_eV": 6.67, "lowest_plasmon_eV": 22.3, "interband_onset_eV": null, "reflectance_percent": {"450 nm": 29, "550 nm": 58, "633 nm": 72, "650 nm": 73}, "permittivity_at_633_nm": {"ε1": -9.1, "ε2": 6.2}, "interband_ε2": {"0.5 eV": 60, "0.75 eV": 61, "1 eV": 21, "1.25 eV": 11, "1.5 eV": 7.8, "2 eV": 5.4, "3 eV": 4.4, "5 eV": 5.3}, "plasmonic_quality_−ε1/ε2_at_633_nm": 1.5, "colour_CIELAB": {"L*": 81, "a*": 3, "b*": 32, "C*": 32}, "sunlight_absorbed_by_an_opaque_piece_percent": 31, "daylight_through_a_10_nm_film_percent": 56, "absorption_of_a_small_sphere_in_water_um2_per_um3": {"400 to 700 nm": 36, "700 to 1350 nm": 3.5}, "mean_interband_ε2_from_800_to_2500_nm": 31}, "structure": {"cell": {"a": 5.677}, "sites": [["Ir", "4a", 0, 0, 0], ["Si", "8c", 0.25, 0.25, 0.25]], "relaxed_in": "r²SCAN", "starting_structure": "a calculated one from the Materials Project"}, "ground_state": {"method": "r²SCAN", "program": "dft", "energy_above_hull_meV_per_atom": 58, "magnetic_order": "none"}, "notes_on_the_results": {"notes": ["The mean ε₁ first rises through zero at 2.72 eV, but with an ε₂ of 4.7 that is too damped to count as a plasmon. With such a loss a zero counts only if its width is under a fifth of its energy, and this one's width is 1.66 eV. The lowest zero that is sharp, or has little loss, is the plasmon at 22.30 eV.", "Up to 8 eV, the mean ε₂ of the transitions between bands has local peaks of 64 at 0.6 eV and 20 at 7.4 eV. It is already over 1 at 0.3 eV, the lowest energy that is looked at, so no onset is given. A clear window, in which it stays under 1 just above the plasmon, is looked for only where the plasmon lies under 5 eV.", "Between 0.5 and 5 eV, a small sphere of it in water absorbs with its most prominent peak at 2.39 eV, where its cross-section for each volume is 56 μm² per μm³ and ε is −3.0 + 4.5i. The sphere's plasmon needs ε₁ near −3.5 and a small ε₂."]}, "run_times": {"this_property": ["r²SCAN single point with independent-particle optics (3 atoms, 11×11×11 k-mesh, 20 empty bands): 18 s on 4 vCPUs (AMD EPYC)."]}}